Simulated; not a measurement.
{"formula": "Pd6Si5", "space_group": "P2_1/m", "property": "vacancy", "of": {"defect": "Pd vacancy", "site": ["Pd", "2e", 0.0157, 0.25, 0.0726], "charge": 0}, "method": {"name": "r²SCAN supercell, relaxed in a fixed cell", "program": "dft", "known_error": "In 25 pure metals the vacancy's energy was 0.3 eV from the measured one on average and up to 1.1 eV off; no alloy or metallic compound was checked, and of magnetic compounds only two oxides, whose O vacancies were 0.3 and 0.9 eV too high."}, "notes": ["It is in a supercell of 88 atoms that repeats every 9.2 Å.", "In the compound the chemical potential of Pd is at most its element's, and wherever it is lower, the vacancy costs less by as much.", "An element's sites are numbered in the order in which the structure lists them."], "values": {"formation_energy_with_its_atom_put_in_its_element_eV": 1.65, "the_same_with_no_atom_moved_eV": 2.49, "element_as": "fcc Pd (space group Fm-3m, ferromagnetic in r²SCAN, unlike the real metal; the moments lower that metal by about 10 meV per Pd atom)", "change_of_net_moment_muB": 0.0}, "structure": {"cell": {"a": 6.273, "b": 3.379, "c": 15.561, "beta": 93.54}, "sites": [["Pd", "2e", 0.0157, 0.25, 0.0726], ["Pd", "2e", 0.3549, 0.25, 0.948], ["Pd", "2e", 0.5117, 0.25, 0.7802], ["Pd", "2e", 0.6909, 0.25, 0.4967], ["Pd", "2e", 0.7839, 0.25, 0.3211], ["Pd", "2e", 0.8384, 0.25, 0.6708], ["Si", "2e", 0.0569, 0.25, 0.4373], ["Si", "2e", 0.1747, 0.25, 0.2169], ["Si", "2e", 0.4497, 0.25, 0.62], ["Si", "2e", 0.7221, 0.25, 0.9275], ["Si", "2e", 0.735, 0.25, 0.1662]], "relaxed_in": "r²SCAN", "starting_structure": "a guess, made by putting other elements into another crystal's structure, and relaxing or resizing it with learned potentials"}, "ground_state": {"method": "r²SCAN", "program": "dft", "energy_above_hull_meV_per_atom": 26, "magnetic_order": "none"}, "notes_on_the_results": {"notes": ["Of the sites that DFT relaxed, the cheapest is Pd1.", "Relaxing moves the nearest atoms: 4 Si by 0.15 to 0.30 Å inwards; 2 Pd by 0.09 Å inwards. The only distance that shortens by 0.4 Å or more, to under 3.6 Å, is Si–Si, from 3.38 to 2.84 Å.", "The vacancy is set against the supercell relaxed without it, which lies 0.03 eV under the undistorted crystal. A learned potential (PET-OMat) gave DFT its first guesses, and found no other low minimum by pushing the atoms around this vacancy. From the undistorted crystal, DFT reached the same energy. Also relaxed: Pd6, 0.25 eV higher (its largest move is Pd's 0.27 Å); Pd2, 0.39 eV higher (its largest move is Si's 0.23 Å); Pd3, 0.59 eV higher (its largest move is Si's 0.17 Å); Pd5, 0.70 eV higher; Pd4, 0.79 eV higher. That comparison is only on the relaxation's coarser k-points."]}, "run_times": {"this_property": ["The learned potential PET-OMat, relaxations of a supercell with a vacancy (87 atoms, 6 defect positions): 64 s on 16 vCPUs (Intel Xeon).", "r²SCAN relaxation in a fixed cell, 8 runs (16 k-points): from 68 s (87 atoms, 5 steps) to 96 s (87 atoms, 6 steps) on 16 vCPUs, summing to 10 min.", "r²SCAN single point, 23 runs: from 32 s (22 atoms, 480 k-points) to 4.7 min (87 atoms, 120 k-points) on 16 vCPUs, summing to 37 min.", "r²SCAN single point (22 atoms, 64 k-points): 22 s on 4 vCPUs (AMD EPYC).", "Together these used 13 vCPU-hours.", "Its runs, timed or not, include those on the perfect crystal, but not any shared ones behind its element's energy."]}}